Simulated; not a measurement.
{"formula": "Y5InSn2", "space_group": "I4/mcm", "property": "electric field gradients and quadrupole couplings", "method": {"name": "r²SCAN", "program": "dft", "known_error": "In our tests on 74 crystals, 83 quadrupole couplings of various elements lay typically 10% from the measured ones, and within 25% four times in five, though small ones can be far off."}, "notes": ["The gradients are for atoms at rest. Vzz is the tensor's principal value of largest size. A coupling is the size of eQVzz/h, for the isotope's tabulated quadrupole moment Q (Stone, IAEA, INDC(NDS)-0833, 2021). A site's number counts its element's sites in the structure's order.", "Spin–orbit coupling is left out, which can move the gradients at and beside In and Sn. In our tests it moved some heavy elements' by next to nothing, and Bi's in Bi₂Se₃ by over half."], "caution": "Some of these results are doubtful; see the notes after them.", "structure": {"cell": {"a": 8.131, "c": 14.049}, "sites": [["Y", "4c", 0, 0, 0], ["Y", "16l", 0.1603, 0.6603, 0.1475], ["In", "4a", 0, 0, 0.25], ["Sn", "8h", 0.3586, 0.8586, 0]], "relaxed_in": "r²SCAN", "starting_structure": "a guess, made by putting other elements into a known structure and scaling its cell"}, "values": {"sites": {"Y1": {"Vzz_1e21_V_per_m2": 7.37, "asymmetry": 0.0}, "Y2": {"Vzz_1e21_V_per_m2": -2.04, "asymmetry": 0.83}, "In": {"Vzz_1e21_V_per_m2": -0.79, "asymmetry": 0.0, "Vzz_axis": "along c (towards a neighbouring Y)", "isotope": "115In", "quadrupole_coupling_size_MHz": 14.8, "highest_NQR_line_MHz": 2.47}, "Sn": {"Vzz_1e21_V_per_m2": 9.43, "asymmetry": 0.69}}}, "ground_state": {"method": "r²SCAN", "program": "dft", "energy_above_hull_meV_per_atom": 62, "magnetic_order": "none"}, "notes_on_the_results": {"notes": ["By Löwdin's projections, In's p orbital along the axis of Vzz holds 1.00 electrons, and the two across it 0.99 each on average. These counts move charge from anions to cations, so they compare only between sites with like neighbours, and to about 0.03 electron. In our tests an imbalance of under 0.2 electron followed the gradient poorly.", "At Y1, Y2 and Sn, a coarser mesh of k-points may change the gradient by up to a quarter, or by 0.04 × 10²¹ V/m² where it is small.", "Where the asymmetry is near 1, Vzz's sign and axis say little."]}, "run_times": {"this_property": ["r²SCAN single point with electric field gradients (16 atoms, 432 k-points): 12 s on 16 vCPUs (AMD EPYC).", "r²SCAN single point with electric field gradients (16 atoms, 200 k-points): 56 s on 4 vCPUs (Intel Xeon).", "r²SCAN single point (16 atoms, 200 k-points): 73 s on 4 vCPUs (Intel Xeon).", "Together these used 12 vCPU-minutes."]}}